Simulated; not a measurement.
{"formula": "AgPdF6", "space_group": "Cc", "property": "relaxed structure and formation energy", "method": {"name": "r²SCAN", "program": "dft", "known_error": "On oxides and halides in our tests, it missed measured formation enthalpies by 0.07 eV per atom and volumes by 1% on average. Its competing phases and elements may have used any of our builds. Put on one zero, their energies agreed within 0.13 meV per atom in nine of ten, but about one magnetic run in fifty ended in another state."}, "notes": ["A learned potential took the relaxation's first steps, and DFT finished it. No distortion of lower symmetry was looked for, except any that an order of spins or orbitals brings, so the crystal may be unstable against one.", "The hull is built from a list of measured and predicted phases of these elements, in the same method. Most of those were relaxed by a learned potential and then loosely by DFT, which in a few left the potential's cell as it was.", "In our tests the cohesive energies of 22 transition metals missed by 0.4 eV per atom on average, and a compound carries its elements' errors in proportion.", "A label such as F1 counts that element's sites, in the structure's order.", "The formation energy is relative to fcc Ag, fcc Pd (ferromagnetic in r²SCAN, unlike the real metal; the moments lower that metal by about 10 meV per Pd atom) and F₂ molecules.", "r²SCAN can choose the wrong magnetic order, or give one to a crystal that really has none."], "caution": "Some of these results are doubtful; see the notes after them.", "structure": {"cell": {"a": 4.99, "b": 8.648, "c": 9.748, "beta": 91.53}, "sites": [["Ag", "4a", 0, 0.1644, 0], ["Pd", "4a", 0.0135, 0.4749, 0.7493], ["F", "4a", 0.1587, 0.3635, 0.3655], ["F", "4a", 0.1859, 0.3195, 0.8665], ["F", "4a", 0.2114, 0.0308, 0.3622], ["F", "4a", 0.3293, 0.49, 0.6359], ["F", "4a", 0.3522, 0.1274, 0.6348], ["F", "4a", 0.362, 0.1817, 0.1306]], "relaxed_in": "r²SCAN", "before_relaxation": {"source": "a calculated one from the Alexandria database", "space_group": "P-31c", "cell": {"a": 5.125, "c": 9.856}, "sites": [["Ag", "2c", "1/3", "2/3", 0.25], ["Pd", "2b", 0, 0, 0], ["F", "12i", 0.0096, 0.3158, 0.616]]}}, "values": {"formation_energy_eV_per_atom": -1.414, "energy_above_hull_meV_per_atom": 0, "cohesive_energy_eV_per_atom": 2.94, "band_gap_eV": 0.71, "gap_is_direct": false, "least_direct_gap_eV": 0.72, "density_g_per_cm3": 5.19, "volume_Å3_per_atom": 13.14, "magnetic_order": "ferromagnetic", "kind_of_order_is_decided_in_this_method": true, "net_moment_μB_per_formula_unit": 1.0, "dimensions_of_bonding": 3, "is_polar": true, "nearest_neighbours_Å": {"Pd–F": 1.89, "Ag–F": 2.08}, "neighbours": {"Ag": "6 F at 2.08 to 2.42 Å [AgF₆ octahedron, uneven bonds, angles 84 to 100°]", "Pd": "6 F at 1.89 to 1.95 Å [PdF₆ octahedron]", "F1, F2, F4 and F6": "1 Pd at 1.92 to 1.95 Å and 1 Ag at 2.08 to 2.19 Å (Pd–F–Ag 127 to 136°)", "F3 and F5": "1 Pd at 1.89 Å and 1 Ag at 2.36 to 2.42 Å (Pd–F–Ag 132 to 137°)"}, "shortest_distances_of_other_pairs_Å": {"Ag–Pd": 3.63}, "lowest_mixture_of_other_formulas": [{"formula": "Ag2PdF8", "space_group": "P2_1/c", "share_of_atoms": 0.688, "formation_energy_eV_per_atom": -1.361, "structure_is_by_analogy": true}, {"formula": "PdF4", "space_group": "I4_1md", "share_of_atoms": 0.312, "formation_energy_eV_per_atom": -1.362, "structure_is_from": "the Materials Project"}], "energy_above_that_mixture_meV_per_atom": -53}, "measured": ["Measured on AgPdF6 (P-1): volume 13.19 Å³/atom (diffraction)."], "notes_on_the_results": {"notes": ["The crystal's relaxation began in space group P-31c with 16 atoms in the primitive cell, and didn't keep that symmetry.", "Through its 6 F, Ag shares corners with 6 Pd. Through its 6 F, Pd shares corners with 6 Ag.", "Another structure of this formula, a measured one (COD 1509328) in space group P-1, lies 2 meV per atom below the crystal, which counts as a tie, and has nearly the same volume.", "The band gap is indirect, from a point near k = (0, 0.36, 0) to a point near k = (0, 0.58, 0). At their nearest, the two edges' k-points lie 0.16 Å⁻¹ apart. Both edges of the gap belong to the minority spin. The least direct gap within one spin lies at a point near k = (0, 0.45, 0). Here k is in the reciprocal axes of the conventional cell.", "Without a U, the gap in r²SCAN of a compound with moments on an open d shell can be several times too narrow."]}, "run_times": {"relaxation_and_ground_state": ["The learned potential PET-MAD, first guess at the structure, which DFT may not use (16 atoms): 14 s on 4 vCPUs (Intel Xeon).", "r²SCAN single point, 4 runs (16 atoms): from 7 s (196 k-points, light settings) to 22 s (192 k-points, spin-polarised, light settings) on 4 vCPUs (AMD EPYC), summing to 48 s.", "r²SCAN single point, 21 runs (spin-polarised): from 6 s (16 atoms, 196 k-points, light settings) to 78 s (32 atoms, 96 k-points) on 16 vCPUs (AMD EPYC), summing to 8.8 min.", "r²SCAN relaxation, 4 runs (spin-polarised): from 13 s (16 atoms, 108 k-points, 2 steps) to 60 s (32 atoms, 96 k-points, 9 steps) on 16 vCPUs (AMD EPYC), summing to 2.3 min.", "r²SCAN single point with band energies, 2 runs (16 atoms, 240 k-points, spin-polarised): 29 s (bands at 48 k-points) and 49 s (bands at 206 k-points) on 16 vCPUs (AMD EPYC).", "Together these used 3.4 vCPU-hours."]}}